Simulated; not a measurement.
{"formula": "Er3CuSnS7", "space_group": "P6_3", "property": "point defect", "of": {"defect": "Er on Sn's site"}, "method": {"name": "DD-RSH-CAM supercell at one k-point, with the atoms held where r²SCAN left them after a search in PBEsol, and corrected for its size, with the 4f electrons of Er held in the core, as many as Er³⁺ has", "program": "VASP 6.6.1, with our DFT code for the band gap and the permittivities, and pydefect 0.10.1 for the correction", "known_error": "This sort of defect wasn't checked systematically, but donors' levels deeper than 0.1 eV were 0.4 eV from measured ones on average, and anion vacancies' 0.2 eV; any level at which the 4f shell of Er gains or loses an electron is missing, and so is any charge that needs one."}, "notes": ["Charges from +1 to −1 were calculated, in a supercell of 48 atoms whose images lie 9.6 Å apart. There, at one mean-value k-point, away from Γ, VASP relaxed ten defect structures with PBEsol, and then, with r²SCAN, the best at each charge that the defect held. A relaxation stops, often at its first step in the second functional, once it is predicted to gain under 4 meV more in the first or 8 meV in the second, and that gain is counted. One that runs out of steps may have up to 50 meV left. The size correction (after Kumagai and Oba) uses a static permittivity of 14.8 to 16.1 by axis.", "Only the nearest neighbours are listed, so longer bonds may be left out.", "The remaining notes are on the crystal's structure and ground state.", "Er is calculated as trivalent, with its 4f electrons held in the core, so their moment and levels are left out. Its PAW file is pslibrary's, regenerated with an added f projector that was set by agreement with VASP.", "r²SCAN puts Cu's and Ag's filled d levels too high, so such a compound's gap is typically 0.6 to 1.1 eV too narrow, and can close.", "The ground state's values with spin–orbit coupling are our DFT code's without it, plus the changes that VASP finds in r²SCAN, since our DFT code can't add it with our PAW files that hold 4f electrons in the core."], "values": {"host_band_gap_eV": 2.87, "stable_charges": [0, -1], "further_charges_may_be_stable": true, "transition_levels": [{"charges": "0/-1", "above_valence_band_eV": 0.97, "below_conduction_band_eV": 1.91}]}, "structure": {"cell": {"a": 9.634, "c": 6.234}, "sites": [["Er", "6c", 0.1553, 0.3604, 0], ["Cu", "2a", 0, 0, 0.1217], ["Sn", "2b", "1/3", "2/3", 0.4358], ["S", "2b", "1/3", "2/3", 0.8182], ["S", "6c", 0.0817, 0.5592, 0.2521], ["S", "6c", 0.1191, 0.2628, 0.5859]], "relaxed_in": "r²SCAN", "starting_structure": "a calculated one from the Materials Project"}, "ground_state": {"method": "r²SCAN", "program": "our DFT code", "energy_above_hull_meV_per_atom": 31, "magnetic_order_without_4f_moments": "none"}, "notes_on_the_results": {"notes": ["VASP then ran DD-RSH-CAM on two of the defect's structures and on the perfect cell, with the atoms held. Those are the states that were stable in r²SCAN or might become so, and the hybrid hasn't tested any other charge. The valence-band top is the perfect cell's highest level, moved by r²SCAN's step from its k-point to the true top, and the gap of 2.9 eV is DD-RSH-CAM's by our DFT code. These values leave out spin–orbit coupling, which narrows the ground state's gap by 0.02 eV. The 4f electrons of Er are held in the core, so any band edge, level or trapping that they would bring is left out. DD-RSH-CAM's share of exact exchange falls from 100% at short range to 14% at long range, which is the inverse of the crystal's electronic permittivity, and is half way between at 0.4 Å. In our tests DD-RSH-CAM gives Cu₂O its measured gap, but makes those of CuCl, CuBr and CuI 0.5 to 0.8 eV too wide.", "As the Fermi level rises through the gap, the defect's charge goes from 0 to −1. (0/−1) lies 0.97 eV above the valence-band top and 1.91 eV below the conduction-band bottom. No positive state was found to be stable in the gap (but no starting structure put a second hole into the first one's distortion).", "Counting from the valence-band top, the study from r²SCAN's energies, in HSE06's gap of 2.5 eV, has (0/−1) at 0.42 eV. That puts (0/−1) 2.06 eV below HSE06's conduction-band bottom. That study's energy at a charge of 0 isn't plain r²SCAN's, whose self-interaction tends to spread a carrier. The trapped hole's energy is taken from its orbital, as calculated in the same structure without that carrier.", "At a charge of −1, it has 4 S at 2.54 Å, where Sn had 4 S at 2.39 Å. At a charge of 0, with one unpaired electron and 79% of the atoms' spin on one Cu, it has 4 S at 2.53 to 2.56 Å, where Sn had 4 S at 2.39 Å.", "With self-interaction taken out, the study in r²SCAN traps a hole 0.42 eV from the valence-band top, at a charge of 0. Methods can differ by half an eV or more on such a carrier, even on one structure."]}, "run_times": {"this_property": ["Our DFT code, r²SCAN DFPT permittivity and Born charges with their ground state (24 atoms, 45 k-points, 288-point k-mesh for the field's response in a reduced basis): 13 min on 16 vCPUs (Intel Xeon).", "Our DFT code, RPA@r²SCAN dielectric matrix at one q-point with its ground state (24 atoms, 2 k-points, 2,090 empty bands, 100 eV screening cutoff): 2.5 min on 16 vCPUs (Intel Xeon).", "Our DFT code, DD-RSH-CAM single point (24 atoms, 36 k-points): 3.7 min on 16 vCPUs (AMD EPYC).", "Our DFT code, DD-RSH-CAM's screened stand-in single point with band energies (24 atoms, 36 k-points, bands at 2 k-points): 10 min on 16 vCPUs (Intel Xeon).", "Our DFT code, r²SCAN single point (24 atoms, 36 k-points): 29 s on 4 vCPUs (Intel Xeon).", "Our DFT code, HSE06 single point with band energies (24 atoms, 36 k-points, bands at 2 k-points): 4.6 min on 16 vCPUs (AMD EPYC).", "Our DFT code, r²SCAN single point with band energies (24 atoms, 45 k-points, bands at 4 k-points): 57 s on 4 vCPUs (Intel Xeon).", "Our DFT code, r²SCAN DFPT Γ-point phonons, permittivity and Born charges with their ground state (24 atoms, 45 k-points, 288-point k-mesh for the field's response in a reduced basis): 19 min on 16 vCPUs (AMD EPYC).", "pydefect, finite-size charge corrections, 15 runs: 2 to 4 s each on 4 vCPUs (AMD EPYC), summing to 43 s.", "Its runs, timed or not, include those on the perfect crystal, and the semilocal search for the defect's structures."]}}